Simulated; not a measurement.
{"subject": "Diffusion of one Mn adatom on Al(111) under 3% of biaxial tension", "series": ["Adatoms on Al(111) under 3% of biaxial tension, in which the adatom changes", "Mn adatoms on Al(111), under strain, in which the biaxial strain changes"], "substrate": "The cell has Al₆₄ and one adatom, in 11.62 × 11.62 Å at 60°, and is 22.4 Å high. It was cut from the fcc crystal (a = 3.990 Å in r²SCAN+rVV10), with close-packed rows along x, and its lowest 32 atoms are held. The clean slab was relaxed in each semilocal method, also from one random shake, which found nothing lower by over 0.02 eV. No other reconstruction was tried, whatever the real face does.", "method": {"r²SCAN+rVV10": "Plane-wave PAW in the DFT code, with a cutoff of 510 eV (the middle of a smooth one), 3 × 3 k-points centred on Γ, Gaussian smearing of 0.15 eV extrapolated to zero, and a dipole correction. Spin is collinear, with a free moment. Each site and saddle is converged to 0.03 eV/Å on DFT's own forces, and each saddle's DFT curvature along its path is negative or nearly zero, unless a doubt says otherwise. Forces had an SCF tolerance of 1e-6 eV an atom, which is looser than the default. Each energy had the default, and the program's search for lower electronic states.", "PBEsol": "Converged in the same way at its own lattice constant (+0.6%), with a cutoff of 420 eV. r²SCAN+rVV10's points didn't give its barriers, so it had a search of its own, from those paths.", "RPBE": "Converged in the same way at its own lattice constant (+1.9%), with a cutoff of 420 eV. r²SCAN+rVV10's points didn't give its barriers, so it had a search of its own, from those paths.", "search": "The learned potential PET-OMat-S v1.0.0, corrected to this case's 34 r²SCAN+rVV10 points, proposed the structures. From 6 unlike places it found 2 sites and traced 2 paths between sites, and 4 exchanges with one surface atom, of which DFT followed the lowest if it came within about 0.6 eV of the hops. Every energy here is DFT's, but which sites a saddle joins, and the stability of each point in other directions, rest on that corrected potential.", "left_out": "The energies have no zero-point or thermal part, and no spin–orbit coupling. The cell is neutral, and the surface has no defects but those named."}, "known_errors": ["No measurement on a strained, capped, alloyed or partly covered metal was compared. Against 87 measured barriers on flat faces, mostly of metals, r²SCAN+rVV10's median error is 26% (0.08 eV), more often too high than too low, which misses our mark of 20%. Between cases that share an adatom or a substrate and differ by over 0.1 eV, it has the right order in 169 of 186 pairs, with a mean error of 47% of the mean difference. The measurements have errors too, and those of different laboratories sometimes differ severalfold. On the 67 that all three have, the median errors are 25% in r²SCAN+rVV10, 26% in PBEsol and 19% in RPBE.", "Against 26 measured adsorption energies of metal atoms, nearly all on metals, r²SCAN+rVV10's median error is 26% (0.53 eV; always guessing the measured median gives 15%), and it binds too strongly in 21. That misses our mark of 10%.", "A harder search from other starts, begun on another potential, was made for 24 random cases of this sort. It changed none of 31 barriers by over 0.03 eV, and 2 more had a value in only one of the searches. Rearranged structures are only met by chance, and it met one over 0.1 eV below the usual search's lowest in 1 of those cases. In one its lowest site was 1.6 eV (20%) higher.", "In 15 random cases on flat metals, two more layers with a finer k-mesh and more vacuum changed barriers by a mean of 0.01 eV (2% of their mean size) and at most 0.03 eV, and adsorption energies by a mean of 0.04 eV (1% or less of their mean size) and at most 0.14 eV. In 1 case the larger cell gave no barrier. In one more the two cells' lowest sites were unlike structures, 2.8 eV apart.", "In 11 random cases on flat metals, a wider cell changed barriers by a mean of 0.01 eV (3% of their mean size) and at most 0.07 eV, and adsorption energies by a mean of 0.04 eV (1% of their mean size) and at most 0.11 eV. In one more the two cells' lowest sites were unlike structures, 1.1 eV apart."], "meanings": "An adsorption energy is from the clean slab and the free atom, and is negative where the atom binds. A barrier for hopping is the highest saddle on the lowest route that was found from the adatom's lowest site to a copy of it, less that site's energy. A structure counts as rearranged, and not as a site, if an atom of the slab has left its place, or if the adatom lies over 2 Å below where it would touch the slab from above (by covalent radii). In an exchange the adatom takes a surface atom's place, and that atom becomes the adatom. Its barrier also counts from the lowest site.", "doubts": ["Some of these results are doubtful; see the notes after them."], "energies_eV": {"barrier for hopping, in the easiest direction": {"r²SCAN+rVV10": 0.048, "PBEsol": 0.114, "RPBE": 0.068}, "barrier for exchange with a surface atom": {"r²SCAN+rVV10": 0.584, "RPBE": 0.226}, "adsorption energy": {"r²SCAN+rVV10": -2.236, "PBEsol": -2.676, "RPBE": -1.967}}, "agreement_between_methods": ["The barrier for hopping spans 0.066 eV among these 3 methods, or 86% of their mean size.", "The adsorption energy spans 0.709 eV among these 3 methods, or 31% of their mean size.", "Of the easiest hop and exchange, the easiest hop is lower in r²SCAN+rVV10 and RPBE.", "They agree on the sign of each energy that more than one of them gives."], "rates_per_second": {"about": "At 25, 100, 250 and 400 °C, for crossing one copy of that saddle from the site that its barrier counts from, by transition-state theory with no tunnelling or recrossing. Every method takes r²SCAN+rVV10's prefactors, which treat the adatom alone, on a held slab, as a quantum harmonic oscillator. The prefactors haven't been checked against measurements, and an error of 0.1 eV in a barrier changes a rate 49-fold at 25 °C and 5.6-fold at 400 °C.", "hopping, in the easiest direction": {"prefactor": "2.6e12, 2.6e12, 2.6e12, 2.6e12 (from vibrations of 2.9, 3.0 and 4.4 THz at the site, and 3.3 and 4.4 THz across the saddle)", "note": "The barrier is under 3 kT from 25 °C in r²SCAN+rVV10 and RPBE, and from 250 °C in PBEsol. The motion is then no longer by separate hops, and the rate is only a scale.", "r²SCAN+rVV10": "4.1e11, 5.9e11, 9.0e11, 1.1e12", "PBEsol": "3.1e10, 7.6e10, 2.1e11, 3.7e11", "RPBE": "1.9e11, 3.2e11, 5.8e11, 8.1e11", "fastest_over_slowest": "13, 7.8, 4.3, 3.1"}, "exchange with a surface atom": {"prefactor": "2.6e12, 2.6e12, 2.6e12, 2.6e12 (assumed to be that for hopping in the easiest direction, so these rates may be tenfold off or more)", "r²SCAN+rVV10": "3.5e2, 3.4e4, 6.2e6, 1.1e8", "RPBE": "4.0e8, 2.3e9, 1.7e10, 5.3e10", "fastest_over_slowest": "1.1e6, 6.8e4, 2.8e3, 4.8e2"}}, "routes_in_r²SCAN+rVV10": {"barrier for hopping, in the easiest direction": "Routes of this height span the whole plane. On the corrected potential one of them has 2 moves, of 1.7 and 1.7 Å, and advances by (2.9, 0.0) Å.", "barrier for exchange with a surface atom": "On the corrected potential the Al atom that is pushed out ends 2.9 Å from where the adatom was."}, "sites_and_saddles_in_r²SCAN+rVV10": {"lowest site": {"place": "an hcp hollow (above an atom of the second layer)", "nearest_neighbours_A": "3 Al at 2.62", "height_over_the_clean_slab's_outermost_atom_A": 1.95, "most_displaced_atom_of_the_slab": "Al, by 0.14 Å", "adatom's_Bader_charge_e": -0.13, "adatom's_Hirshfeld_moment_muB": 4.71, "cell's_moment_muB": 4.5, "change_in_the_work_function_eV": -0.12, "atoms_around_the_adatom_A": "Mn 0.00 0.00 0.00; Al 1.56 0.90 -1.90; Al -0.01 -1.80 -1.90; Al -1.57 0.90 -1.90; Al 2.92 -1.69 -1.93; Al -0.01 3.37 -1.93; Al -2.94 -1.69 -1.93; Al -0.01 0.00 -4.12"}, "saddle of the hop": {"energy_over_the_lowest_site_eV": 0.048, "place": "0.3 Å from an fcc hollow (above no atom of the second layer)", "nearest_neighbours_A": "2 Al at 2.60, 1 Al at 2.74", "height_over_the_clean_slab's_outermost_atom_A": 2.0, "most_displaced_atom_of_the_slab": "Al, by 0.15 Å", "adatom's_Bader_charge_e": -0.13, "adatom's_Hirshfeld_moment_muB": 4.73, "cell's_moment_muB": 4.5, "change_in_the_work_function_eV": -0.12, "adatom's_rough_share_of_the_motion_along_the_path": 0.7, "atoms_around_the_adatom_A": "Mn 0.00 0.00 0.00; Al 0.35 1.65 -1.98; Al -1.25 -1.12 -1.98; Al 1.72 -0.99 -1.88; Al -2.54 1.46 -1.91; Al 3.23 1.52 -1.99; Al 0.30 -3.56 -1.99"}, "saddle of the exchange": {"energy_over_the_lowest_site_eV": 0.584, "nearest_neighbours_A": "1 Al at 2.42, 2 Al at 2.51", "height_over_the_clean_slab's_outermost_atom_A": 1.34, "most_displaced_atom_of_the_slab": "Al, by 1.47 Å, with its neighbours 1 Mn at 2.42, 1 Al at 2.55, 1 Al at 2.56 Å", "adatom's_Hirshfeld_moment_muB": 4.19, "cell's_moment_muB": 4.38, "change_in_the_work_function_eV": 0.01, "adatom's_rough_share_of_the_motion_along_the_path": 0.29, "atoms_around_the_adatom_A": "Mn 0.00 0.00 0.00; Al 0.01 -2.41 -0.28; Al -1.62 1.36 -1.35; Al 1.63 1.36 -1.34; Al -2.55 -1.34 -1.19; Al 2.57 -1.34 -1.19; Al 0.01 0.23 -3.41; Al 0.01 3.78 -1.36"}, "end of the exchange": {"nearest_neighbours_A": "1 Al at 2.54, 1 Al at 2.59, 2 Al at 2.67, 1 Al at 2.73, 1 Al at 2.78, 1 Al at 2.79, 1 Al at 2.83, 1 Al at 2.86", "height_over_the_clean_slab's_outermost_atom_A": -0.17, "most_displaced_atom_of_the_slab": "Al, by 2.26 Å, with its neighbours 1 Mn at 2.54, 1 Al at 2.58, 1 Al at 2.83 Å", "place": "in the place of the atom that it pushed out", "adatom's_Bader_charge_e": -0.53, "adatom's_Hirshfeld_moment_muB": 3.45, "cell's_moment_muB": 3.62, "change_in_the_work_function_eV": 0.13, "atoms_around_the_adatom_A": "Mn 0.00 0.00 0.00; Al -0.86 -1.33 1.98; Al -0.10 1.48 -2.12; Al 1.36 2.29 0.15; Al 1.32 -1.03 -2.08; Al -1.50 -1.07 -2.02; Al -1.51 2.32 0.15; Al 2.78 -0.18 0.16; Al 1.16 -2.57 0.26; Al -2.84 -0.26 0.26; Al -1.70 -3.00 0.21; Al 2.82 1.46 -2.11; Al -2.98 1.43 -2.08; Al -0.12 -3.59 -2.07"}, "other site 1": {"energy_over_the_lowest_site_eV": 0.043, "place": "an fcc hollow (above no atom of the second layer)", "nearest_neighbours_A": "3 Al at 2.64", "height_over_the_clean_slab's_outermost_atom_A": 2.03, "most_displaced_atom_of_the_slab": "Al, by 0.10 Å", "adatom's_Bader_charge_e": -0.12, "adatom's_Hirshfeld_moment_muB": 4.73, "cell's_moment_muB": 4.51, "change_in_the_work_function_eV": -0.13, "atoms_around_the_adatom_A": "Mn 0.00 0.00 0.00; Al -0.01 1.75 -1.97; Al 1.51 -0.89 -1.97; Al -1.53 -0.89 -1.97; Al 2.89 1.66 -2.00; Al -2.92 1.67 -2.00; Al -0.01 -3.36 -2.00"}}, "in_the_other_searches": {"PBEsol": {"lowest site": {"place": "a bridge", "nearest_neighbours_A": "2 Al at 2.44, 1 Al at 2.64, 1 Al at 2.79", "size_of_the_adatom's_moment_muB": 3.83}, "saddle of the easiest hop": {"place": "an fcc hollow (above no atom of the second layer)", "nearest_neighbours_A": "2 Al at 2.52, 1 Al at 2.56", "size_of_the_adatom's_moment_muB": 4.08}}, "RPBE": {"lowest site": {"place": "a bridge", "nearest_neighbours_A": "1 Al at 2.52, 1 Al at 2.53, 1 Al at 2.74, 1 Al at 2.90", "size_of_the_adatom's_moment_muB": 4.12}, "saddle of the easiest hop": {"place": "0.2 Å from an fcc hollow (above no atom of the second layer)", "nearest_neighbours_A": "2 Al at 2.59, 1 Al at 2.67", "size_of_the_adatom's_moment_muB": 4.28}}}, "clean_surface": {"work_function_eV": {"r²SCAN+rVV10": 4.02, "PBEsol": 3.98, "RPBE": 3.85}}, "free_atom": {"moment_muB": {"r²SCAN+rVV10": 5.0, "PBEsol": 5.0, "RPBE": 5.0}}, "notes_on_the_results": {"doubts": ["The search met a structure in which the atom has gone beneath the surface, or displaced or reacted with its atoms, and which is 1.51 eV lower in PBEsol and 0.96 eV lower in RPBE. So any barriers are those of a metastable adatom, and the barrier to that structure, which wasn't calculated, may be lower.", "The separate search in RPBE gave a lower barrier for exchange with a surface atom. Its saddle isn't quite r²SCAN+rVV10's, so the difference may be a missed path's, and not the functional's."]}, "run_times": ["r²SCAN+rVV10 relaxation of a bulk metal in the DFT code (1 atoms): 7 s on 8 vCPUs (AMD EPYC).", "r²SCAN+rVV10 relaxation of a clean slab (64 atoms): 92 s on 16 vCPUs (AMD EPYC).", "search for sites and paths on the learned potential PET-OMat-S v1.0.0 (65 atoms): 141 s on 8 vCPUs (AMD EPYC).", "r²SCAN+rVV10 single points that steer the search in the DFT code, 8 runs (65 atoms): 10 to 15 s each on one H100.", "search for sites and paths on the learned potential PET-OMat-S v1.0.0, corrected to the DFT points so far, 12 runs (65 atoms): 146 to 449 s each on 8 vCPUs (AMD EPYC, Intel Xeon).", "r²SCAN+rVV10 points that settle a minimum, and its search for lower states, in the DFT code, 5 runs (65 atoms): 24 to 46 s each on one H100.", "r²SCAN+rVV10 points that settle a saddle, and its search for lower states, in the DFT code, 4 runs (65 atoms): 27 to 44 s each on one H100.", "r²SCAN+rVV10 single point of a clean slab, with the search for lower states, in the DFT code (64 atoms): 17 s on one H100.", "r²SCAN+rVV10 states of a free atom in the DFT code (1 atoms): 39 s on 8 vCPUs (AMD EPYC).", "r²SCAN+rVV10 single points for the adatom's vibrations in the DFT code, 2 runs (65 atoms): 22 to 26 s each on one H100.", "PBEsol relaxation of a bulk metal in the DFT code (1 atoms): 5 s on 8 vCPUs (AMD EPYC).", "PBEsol relaxation of a clean slab, 2 runs (64 atoms): 7 to 57 s each on 16 vCPUs (AMD EPYC).", "PBEsol single point of a clean slab, with the search for lower states, in the DFT code (64 atoms): 96 s on 16 vCPUs (Intel Xeon 6975P-C).", "PBEsol states of a free atom in the DFT code (1 atoms): 10 s on 8 vCPUs (AMD EPYC).", "PBEsol points that settle a minimum, and its search for lower states, in the DFT code, 5 runs (65 atoms): 21 to 47 s each on one H100.", "PBEsol points that settle a saddle, and its search for lower states, in the DFT code, 4 runs (65 atoms): 23 to 30 s each on one H100.", "PBEsol single points that steer the search in the DFT code, 3 runs (65 atoms): 9 to 11 s each on one H100.", "RPBE relaxation of a bulk metal in the DFT code (1 atoms): 6 s on 8 vCPUs (AMD EPYC).", "RPBE relaxation of a clean slab, 2 runs (64 atoms): 11 to 60 s each on 16 vCPUs (AMD EPYC, Intel Xeon).", "RPBE single point of a clean slab, with the search for lower states, in the DFT code (64 atoms): 108 s on 16 vCPUs (AMD EPYC 9755).", "RPBE states of a free atom in the DFT code (1 atoms): 13 s on 8 vCPUs (AMD EPYC).", "RPBE points that settle a minimum, and its search for lower states, in the DFT code, 4 runs (65 atoms): 23 to 42 s each on one H100.", "RPBE points that settle a saddle, and its search for lower states, in the DFT code, 4 runs (65 atoms): 37 to 73 s each on one H100.", "RPBE single points that steer the search in the DFT code, 3 runs (65 atoms): 12 to 18 s each on one H100."]}